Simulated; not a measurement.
{"title": "Diffusion of K through AuAl₂, by Al vacancies", "series": ["Guests in AuAl₂, on the Al site", "K in intermetallic compounds, on a host atom's site"], "method": "Plane-wave PAW DFT in our DFT code, in a neutral periodic cell of the ideal crystal, of fixed size, at 0 K, with no zero-point energy or spin–orbit coupling. The learned potential PET-MAD-S 1.6 proposed starting structures, and gives none of the values. r²SCAN relaxed them with quicker settings: a 2×2×2 k-mesh, a smearing of 0.2 eV, coarser grids, larger cores for a host's late metals, and plane waves that fade out around 390 eV. r²SCAN's energies are single points at those structures, on a 6×6×6 mesh (interpolated from a coarser one) with that cutoff at 450 eV and a search for lower electronic and magnetic states, and are extrapolated from a smearing of 0.1 eV to none. PBEsol, RPBE and optB86b-vdW gave single points on the coarse mesh, with spin only where r²SCAN has moments and with those structures stretched to each one's own lattice, and take r²SCAN's correction for the mesh.", "search": "The potential found 12 forms and tried 53 paths between them. r²SCAN then made 14 relaxations, screened the saddles that could matter by single points, and made 4 climbing-image elastic bands, from bent starts. No saddle's vibrations were calculated. The search allows one vacancy, within 5.5 Å of the guest, and at most one host atom on a wrong site, so it leaves out clusters of vacancies. This is diffusion through the perfect lattice, while in a real film grain boundaries are often much faster.", "definitions": "The migration barrier is the highest saddle of the lowest path found on which the guest can travel without end, over the defect's lowest form. The pair has to travel as a whole, so the vacancy must also get round the guest, or leave it and come back. A binding energy is positive where the two attract. The activation energies are the highest saddle over the lone guest on its site, with and without the cost of making the vacancy, and hold at low temperature while few guests are paired. But where a vacancy costs less than the binding energy, most guests on these sites are paired in equilibrium, so the one with equilibrium vacancies counts from the pair, and equals the migration barrier. Clusters aren't allowed for. A guest that prefers another sort of site has to pay that difference too. A removed host atom goes to a reservoir at either of two limits. Each is where the host meets that pure element (face-centred cubic Au; face-centred cubic Al) or, if that comes first, where the other element's vacancies cost nothing. Each method has its own limits, which are named as in r²SCAN. These are outer bounds, which ignore antisites, the host's other compounds and any that the guest would form. A relaxation volume is by how much the defect would swell a free crystal, and directions are on the conventional cell's three axes.", "known_errors": "Against measurements, the main method's activation energies with equilibrium vacancies, taken at a pure element's chemical potential or midway between the two and not at these records' narrower limits, were 51% off on average (2.25 eV, and at worst 101% too high, for Mo in MoSi₂) for 10 cases in TiC, ZrC, NbC, NiAl, MoSi₂, TiSi₂, CoSi₂ and TiN, and 9 were too high. That misses our mark for the values. The other functionals erred alike. The cell's size and the search's limits explain a part. The rest, which wasn't tested, is probably that real samples are off stoichiometry, and diffuse by clusters of defects or along boundaries. So diffusion in a real film may be many decades faster. The barrier wasn't checked apart from the other terms. In tests, a final mesh 1.6 times as dense moved 9 barriers by 0.01 eV on average (0.4% of their size, and 0.03 eV at most), and 21 vacancies' formation energies by 0.03 eV on average (1.4% of their size, and 0.13 eV at most). Cells of twice the size moved 14 barriers by 0.09 eV on average (3.0% of their size, and 0.39 eV at most), and 12 vacancies' formation energies by 0.07 eV on average (2.3% of their size, and 0.29 eV at most). VASP in our DFT code's place moved 7 barriers by 0.01 eV on average (0.3% of their size, and 0.02 eV at most), and 4 vacancies' formation energies by 0.01 eV on average (0.3% of their size, and 0.02 eV at most). The search can miss a lower path or form. Of 53 routes that a test searched again, twice as hard and with other potentials, 4 ended with a saddle or a resting form over 0.1 eV lower, and 2 with one that much higher, by up to 23% of the barrier. Binding energies are less sure in proportion. The denser mesh moved 7 of them by 0.03 eV on average (9% of their size, and 0.06 eV at most), and the larger cells moved 10 by 0.04 eV (10%, and 0.14 eV at most).", "doubts": ["Some of these results are doubtful; see the notes after them."], "host": {"name": "AuAl₂", "structure": "fluorite", "space_group": "Fm-3m (225)", "r²SCAN lattice constants, Å": [6.012, 6.012, 6.012], "r²SCAN bulk modulus, GPa": 118, "supercell": "96 sites, at least 12.02 Å from their images", "formation energy, eV per atom": {"r²SCAN": -0.48, "PBEsol": -0.45, "RPBE": -0.42, "optB86b-vdW": -0.44}, "r²SCAN mean Bader charges, e": {"Au": -3.81, "Al": 1.9}, "r²SCAN chemical potentials, in eV from the pure elements'": {"Au-rich": {"Au": 0.0, "Al": -0.73}, "Al-rich": {"Au": -1.45, "Al": 0.0}}}, "values": {"migration barrier, eV": {"r²SCAN": 1.22, "PBEsol": 1.16, "RPBE": 1.12, "optB86b-vdW": 1.12}, "vacancy's formation energy, eV": {"against pure Al": {"r²SCAN": 1.9, "PBEsol": 1.92, "RPBE": 1.49, "optB86b-vdW": 1.74}, "Au-rich": {"r²SCAN": 1.18, "PBEsol": 1.24, "RPBE": 0.86, "optB86b-vdW": 1.08}, "Al-rich": {"r²SCAN": 1.9, "PBEsol": 1.92, "RPBE": 1.49, "optB86b-vdW": 1.74}}, "activation energy with equilibrium vacancies, eV": {"Au-rich": {"r²SCAN": 1.22, "PBEsol": 1.16, "RPBE": 1.12, "optB86b-vdW": 1.12}, "Al-rich": {"r²SCAN": 1.74, "PBEsol": 1.73, "RPBE": 1.27, "optB86b-vdW": 1.53}}, "binding energy of the lowest pair, eV": {"r²SCAN": 1.39, "PBEsol": 1.34, "RPBE": 1.34, "optB86b-vdW": 1.33}, "activation energy at a fixed concentration of vacancies, eV": {"r²SCAN": -0.17, "PBEsol": -0.19, "RPBE": -0.22, "optB86b-vdW": -0.21}, "r²SCAN binding energy of a pair 5.21 Å apart, partly with the quicker settings, eV": 0.37, "directions": "That barrier is for travel in all three dimensions.", "agreement": "r²SCAN, PBEsol, RPBE and optB86b-vdW put the migration barrier from 1.12 to 1.22 eV, a spread of 8% of r²SCAN's value."}, "rates": {"about": "Each is log₁₀ of a rate in s⁻¹, as ν exp(−E/kT) with that functional's energy. ν is 3.3 THz, the frequency in a sine-shaped well of the limiting hop's r²SCAN height, length and mass. That leaves out the entropy and the number of equivalent hops, which can add two or more decades, and an error of 0.1 eV is 0.75 decades at 400 °C.", "one pair's passages over the highest saddle": {"100 °C": {"r²SCAN": -4.0, "PBEsol": -3.1, "RPBE": -2.6, "optB86b-vdW": -2.7}, "400 °C": {"r²SCAN": 3.4, "PBEsol": 3.9, "RPBE": 4.1, "optB86b-vdW": 4.1}, "800 °C": {"r²SCAN": 6.8, "PBEsol": 7.1, "RPBE": 7.3, "optB86b-vdW": 7.2}}}, "the lowest form, in r²SCAN": {"form": "The guest lies off the sites, 1.5 Å from the nearest. Empty sites: Al (1.5 Å from the guest), Al (1.5 Å from the guest).", "guest's nearest atoms' distances, Å": {"Au": [2.72, 2.72], "Al": [3.43, 3.43, 3.43, 3.43, 3.43, 3.43, 3.43, 3.44]}, "guest's Bader charge, e": 0.7, "guest's Bader volume, Å³": 17.4, "guest's moment, μB": 0.0, "relaxation volume, Å³": 14.1, "atoms around the guest (x y z from it, Å)": "Au 1.93 0.00 -1.93; Au -1.93 0.00 1.93; Al -3.07 -1.54 0.08; Al 0.08 -1.54 -3.07; Al 3.07 -1.54 -0.08; Al -0.08 -1.54 3.07; Al -3.07 1.54 0.08; Al 0.08 1.54 -3.07; Al -0.08 1.54 3.07; Al 3.07 1.54 -0.08"}, "the highest saddle, in r²SCAN": {"on a hop in which": "an atom of Al moves 2.48 Å", "guest's nearest atoms' distances, Å": {"Al": [2.99, 3.09, 3.09, 3.51, 3.51, 3.53, 3.61, 3.73, 3.73], "Au": [3.07, 3.1, 3.1, 3.42]}, "guest's Bader charge, e": 0.67, "guest's Bader volume, Å³": 17.7, "guest's moment, μB": 0.0, "relaxation volume, Å³": 13.4, "atoms around the guest (x y z from it, Å)": "Al 0.00 2.99 0.00; Au -2.04 1.04 2.04; Al -0.71 -0.74 -2.92; Al 2.92 -0.74 0.71; Au -2.03 -2.06 -1.13; Au 1.13 -2.06 2.03; Au 1.93 2.06 -1.93; Al -3.45 -0.50 0.45"}, "path": {"about": "Energies here are r²SCAN's with the quicker settings, over form A, which is the lowest with the final ones. These hops can be repeated without end, and each round advances the guest by 2.13 Å along [0 1 -1] on average.", "forms": {"A": {"energy, eV": 0.0, "form": "The guest lies off the sites, 1.5 Å from the nearest. Empty sites: Al (1.5 Å from the guest), Al (1.5 Å from the guest)."}, "B": {"energy, eV": 0.9, "form": "The guest lies off the sites, 1.34 Å from the nearest. Empty or shared sites: Al (1.3 Å from the guest), Au (1.7 Å from the guest), Al (1.8 Å from the guest), Al (4.2 Å from the guest). An atom of Al (3.4 Å from the guest) lies off the sites, 2.54 Å from an atom of Au. An atom of Au (3.4 Å from the guest) lies off the sites, 2.54 Å from an atom of Al."}, "C": {"energy, eV": 0.88, "form": "The guest lies off the sites, 0.95 Å from the nearest. Empty or shared sites: Al (0.9 Å from the guest), Au (1.7 Å from the guest), Al (4.3 Å from the guest). An atom of Au (3.5 Å from the guest) lies off the sites, 2.57 Å from an atom of Al."}}, "hops": [{"from": "A", "to": "B", "in which": "an atom of Al moves 2.87 Å and an atom of Au moves 1.36 Å", "top, eV": 1.26}, {"from": "B", "to": "C", "in which": "an atom of Al moves 2.48 Å", "top, eV": 1.25}, {"from": "C", "to": "B", "in which": "an atom of Al moves 2.48 Å", "top, eV": 1.25}, {"from": "B", "to": "A", "in which": "an atom of Al moves 2.87 Å and an atom of Au moves 1.36 Å", "top, eV": 1.26}]}, "notes_on_the_results": {"doubts": ["In r²SCAN the guest and a vacancy on the Al sites still attract by 0.37 eV when 5.21 Å apart. If that comes from the cell's size, that site's solution, binding and activation energies are off by up to as much."]}, "run_times": ["r²SCAN relaxation of the perfect supercell, in our DFT code (96 atoms): 43 s on 16 vCPUs (AMD EPYC).", "r²SCAN single points at the full cutoff, on the fine mesh with a search for lower electronic states, and on the coarse mesh, in our DFT code, 6 runs (95 to 96 atoms): 24 to 29 s each on one H100.", "single points in PBEsol, RPBE, optB86b-vdW, in our DFT code, 4 runs (95 to 96 atoms): 11 to 15 s each on one H100.", "relaxations of a reference crystal or molecule in each functional, in our DFT code, 8 runs (1 to 3 atoms): 5 to 15 s each on 8 vCPUs (AMD EPYC, Intel Xeon).", "a search for forms and paths with the learned potential PET-MAD-S 1.6, which only proposes structures (95 atoms): 822 s on 8 vCPUs (AMD EPYC).", "a stretch of the search for the lowest path, which is many r²SCAN relaxations and elastic bands, in our DFT code (95 atoms): 87 s on one H100.", "a search for single sites' forms with the learned potential PET-MAD-S 1.6, which only proposes structures, 2 runs (95 to 96 atoms): 45 to 202 s each on 4 vCPUs (Intel Xeon).", "r²SCAN relaxations of one site, in our DFT code, 2 runs (95 to 96 atoms): 52 to 123 s each on 8 vCPUs (AMD EPYC, AMD EPYC 9755)."]}